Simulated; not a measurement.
{"formula": "SmMn6Ge6", "space_group": "P6/mmm", "property": "Bader charges", "method": {"name": "r²SCAN, with Bader's analysis of the density", "program": "our DFT code", "known_error": "In our tests on ten compounds of lanthanides with 4f in the core, our DFT code's charge on the lanthanide was 0.03 to 0.08 e higher than VASP's, and no other element's differed by more."}, "notes": ["Sites are numbered by element in the order of the structure's list, and are given only where an element's atoms differ by 0.05 e or more.", "A Bader charge is not an oxidation state: in a salt it's usually smaller, and in an alloy it also counts how the atoms share the space.", "Our own script averages the atoms' charges, and gives any maximum of the density on a bond between two like atoms of a non-metal or metalloid to those atoms.", "Electrons between the atoms, as in an electride, count as an atom's unless the density has a maximum there.", "The remaining notes are on the crystal's structure and ground state.", "Sm is calculated as trivalent, with its 4f electrons held in the core, so their moment and levels are left out. Its PAW file is pslibrary's, regenerated with an added f projector that was set by agreement with VASP.", "r²SCAN can give a metal moments that are too large, or that the real one lacks, and can choose the wrong order."], "structure": {"cell": {"a": 5.208, "c": 8.175}, "sites": [["Sm", "1a", 0, 0, 0], ["Mn", "6i", 0.5, 0, 0.2525], ["Ge", "2c", "1/3", "2/3", 0], ["Ge", "2d", "1/3", "2/3", 0.5], ["Ge", "2e", 0, 0, 0.3463]], "relaxed_in": "r²SCAN", "starting_structure": "a calculated one from the Materials Project"}, "values": {"mean_charges_e": {"Sm": 1.43, "Mn": 0.27, "Ge": -0.51}, "charges_of_unlike_sites_e": {"Ge1": -0.79, "Ge2": -0.31, "Ge3": -0.43}, "mean_basin_volumes_Å3": {"Sm": 16.4, "Mn": 11.9, "Ge": 17.4}}, "ground_state": {"method": "r²SCAN", "program": "our DFT code", "energy_above_hull_meV_per_atom": 65, "magnetic_order_without_4f_moments": "antiferromagnetic"}, "run_times": {"this_property": ["Our DFT code, r²SCAN single point with Bader charges (26 atoms, 300 k-points, spin-polarised): 47 s on 16 vCPUs (AMD EPYC)."]}}